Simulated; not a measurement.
{"series": "Wurtzites with 8 B on cation sites, in a cell of 48 formula units, as a film at +3% strain", "what_changes": "the host", "about": "These values are gathered from the members' own records, and the series may have further members that aren't given here. A pair of members is compared in the methods that have both. The methods disagree on it if two put it in opposite orders, each by more than any stated margin, and it's otherwise too close to tell if one is within that margin. Signs are counted likewise. A percentage is null where the mean size is within the margin. Agreement between methods doesn't show that they're right.", "quantities": [{"quantity": "the wurtzite phase's gap, in eV", "methods_and_checks": ["DFT, from structures that the learned potential PET-MAD proposed. Each semilocal functional has its own relaxations, and any other method is a single point on those of r²SCAN+rVV10. A film is a bulk cell, strained from its own composition's stress-free wurtzite phase. The gap counts a defect's level. The nearest checks against measurements follow. The HSE06 gap, against AlScN, AlBN, AlYN and ZnMgO films: 12% off on 13 values (mark 10%); the changes are 39% off; 7 of 8 go the right way. This missed our marks."], "members": [{"member": "AlN", "r²SCAN+rVV10": 3.83, "r²SCAN": 3.81, "PBEsol": 3.22, "LDA": 3.75, "HSE06": 4.57}, {"member": "GaN", "r²SCAN+rVV10": 2.06, "r²SCAN": 2.03, "PBEsol": 1.62, "LDA": 1.87, "HSE06": 2.95}, {"member": "Al0.67Sc0.33N", "r²SCAN+rVV10": 2.28, "r²SCAN": 2.29, "PBEsol": 1.89, "LDA": 1.83, "HSE06": 3.14}], "agreement": {"margin": 0.03, "all methods": {"on_each_member's_sign": {"agree": 3, "disagree": 0}, "on_each_pair's_order": {"agree": 2, "disagree": 1}}, "r²SCAN against r²SCAN+rVV10": {"on_each_member's_sign": {"agree": 3, "disagree": 0}, "on_each_pair's_order": {"agree": 3, "disagree": 0}, "mean_difference": -0.0133, "mean_absolute_difference_as_percent_of_the_mean_size": 0.7, "mean_absolute_difference_in_changes_between_members_as_percent_of_their_mean_size": 2.3}, "PBEsol against r²SCAN+rVV10": {"on_each_member's_sign": {"agree": 3, "disagree": 0}, "on_each_pair's_order": {"agree": 3, "disagree": 0}, "mean_difference": -0.48, "mean_absolute_difference_as_percent_of_the_mean_size": 17.6, "mean_absolute_difference_in_changes_between_members_as_percent_of_their_mean_size": 12.4}, "LDA against r²SCAN+rVV10": {"on_each_member's_sign": {"agree": 3, "disagree": 0}, "on_each_pair's_order": {"agree": 2, "disagree": 1}, "mean_difference": -0.24, "mean_absolute_difference_as_percent_of_the_mean_size": 8.8, "mean_absolute_difference_in_changes_between_members_as_percent_of_their_mean_size": 20.9}, "HSE06 against r²SCAN+rVV10": {"on_each_member's_sign": {"agree": 3, "disagree": 0}, "on_each_pair's_order": {"agree": 3, "disagree": 0}, "mean_difference": 0.83, "mean_absolute_difference_as_percent_of_the_mean_size": 30.5, "mean_absolute_difference_in_changes_between_members_as_percent_of_their_mean_size": 8.5}}}, {"quantity": "the barrier to uniform reversal by the layered hexagonal structure, in meV per formula unit", "methods_and_checks": ["DFT, from structures that the learned potential PET-MAD proposed. Each semilocal functional has its own relaxations, and any other method is a single point on those of r²SCAN+rVV10. A film is a bulk cell, strained from its own composition's stress-free wurtzite phase. A barrier is its top over the starting state, so it leaves out the larger climb from any lower structure on the way. Barriers have no measured values. The nearest checks against measurements follow, for r²SCAN+rVV10. The steepest slope of a uniform reversal's energy against its polarisation, in stress-free cells, against alloy films' coercive fields: 4.0 times as large on 9 values (mark 50%). This missed our marks. In clamped AlScN it's 6 times. Films switch by nuclei and moving walls. That slope's relative changes, against those of coercive fields: the changes are 39% off; 12 of 14 go the right way. This met our marks."], "members": [{"member": "AlN", "r²SCAN+rVV10": 257.5, "r²SCAN": 259.7, "PBEsol": 240.5, "LDA": 246.7, "HSE06": 258.0}, {"member": "GaN", "r²SCAN+rVV10": 364.8, "r²SCAN": 357.0, "PBEsol": 360.6, "LDA": 380.0, "HSE06": 362.0}, {"member": "Al0.67Sc0.33N", "note": "No value, as the reversed state had 5 of its 24 columns turn back."}], "agreement": {"margin": 2.0, "all methods": {"on_each_member's_sign": {"agree": 2, "disagree": 0}, "on_each_pair's_order": {"agree": 1, "disagree": 0}}, "r²SCAN against r²SCAN+rVV10": {"on_each_member's_sign": {"agree": 2, "disagree": 0}, "on_each_pair's_order": {"agree": 1, "disagree": 0}, "mean_difference": -2.8, "mean_absolute_difference_as_percent_of_the_mean_size": 1.6, "mean_absolute_difference_in_changes_between_members_as_percent_of_their_mean_size": 9.3}, "PBEsol against r²SCAN+rVV10": {"on_each_member's_sign": {"agree": 2, "disagree": 0}, "on_each_pair's_order": {"agree": 1, "disagree": 0}, "mean_difference": -10.6, "mean_absolute_difference_as_percent_of_the_mean_size": 3.4, "mean_absolute_difference_in_changes_between_members_as_percent_of_their_mean_size": 11.9}, "LDA against r²SCAN+rVV10": {"on_each_member's_sign": {"agree": 2, "disagree": 0}, "on_each_pair's_order": {"agree": 1, "disagree": 0}, "mean_difference": 2.2, "mean_absolute_difference_as_percent_of_the_mean_size": 4.2, "mean_absolute_difference_in_changes_between_members_as_percent_of_their_mean_size": 24.2}, "HSE06 against r²SCAN+rVV10": {"on_each_member's_sign": {"agree": 2, "disagree": 0}, "on_each_pair's_order": {"agree": 1, "disagree": 0}, "mean_difference": -1.15, "mean_absolute_difference_as_percent_of_the_mean_size": 0.5, "mean_absolute_difference_in_changes_between_members_as_percent_of_their_mean_size": 3.1}}}, {"quantity": "the barrier on the lowest free path found, in meV per formula unit", "methods_and_checks": ["DFT, from structures that the learned potential PET-MAD proposed. Each semilocal functional has its own relaxations, and any other method is a single point on those of r²SCAN+rVV10. A film is a bulk cell, strained from its own composition's stress-free wurtzite phase. A barrier is its top over the starting state, so it leaves out the larger climb from any lower structure on the way. On a free path the rows of atoms needn't reverse in step, so its barrier depends on the cell's size. The main method is r²SCAN+rVV10. The other methods have only the saddle that is highest in the main one. Barriers have no measured values. The nearest checks against measurements follow, for r²SCAN+rVV10. The steepest slope of a uniform reversal's energy against its polarisation, in stress-free cells, against alloy films' coercive fields: 4.0 times as large on 9 values (mark 50%). This missed our marks. In clamped AlScN it's 6 times. Films switch by nuclei and moving walls. That slope's relative changes, against those of coercive fields: the changes are 39% off; 12 of 14 go the right way. This met our marks."], "members": [{"member": "AlN", "r²SCAN+rVV10": 71.3, "r²SCAN": 69.5, "PBEsol": 66.3, "LDA": 68.9, "HSE06": 68.0}, {"member": "GaN", "r²SCAN+rVV10": 98.5, "r²SCAN": 91.9, "PBEsol": 97.5, "LDA": 105.2, "HSE06": 90.5}, {"member": "Al0.67Sc0.33N", "note": "No value, for a reason that its own record gives."}], "agreement": {"margin": 2.0, "all methods": {"on_each_member's_sign": {"agree": 2, "disagree": 0}, "on_each_pair's_order": {"agree": 1, "disagree": 0}}, "r²SCAN against r²SCAN+rVV10": {"on_each_member's_sign": {"agree": 2, "disagree": 0}, "on_each_pair's_order": {"agree": 1, "disagree": 0}, "mean_difference": -4.2, "mean_absolute_difference_as_percent_of_the_mean_size": 4.9, "mean_absolute_difference_in_changes_between_members_as_percent_of_their_mean_size": 17.6}, "PBEsol against r²SCAN+rVV10": {"on_each_member's_sign": {"agree": 2, "disagree": 0}, "on_each_pair's_order": {"agree": 1, "disagree": 0}, "mean_difference": -3.0, "mean_absolute_difference_as_percent_of_the_mean_size": 3.5, "mean_absolute_difference_in_changes_between_members_as_percent_of_their_mean_size": 14.7}, "LDA against r²SCAN+rVV10": {"on_each_member's_sign": {"agree": 2, "disagree": 0}, "on_each_pair's_order": {"agree": 1, "disagree": 0}, "mean_difference": 2.15, "mean_absolute_difference_as_percent_of_the_mean_size": 5.4, "mean_absolute_difference_in_changes_between_members_as_percent_of_their_mean_size": 33.5}, "HSE06 against r²SCAN+rVV10": {"on_each_member's_sign": {"agree": 2, "disagree": 0}, "on_each_pair's_order": {"agree": 1, "disagree": 0}, "mean_difference": -5.65, "mean_absolute_difference_as_percent_of_the_mean_size": 6.7, "mean_absolute_difference_in_changes_between_members_as_percent_of_their_mean_size": 17.3}}}, {"quantity": "the polarisation that reverses by the layered hexagonal structure, in μC/cm²", "methods_and_checks": ["DFT, from structures that the learned potential PET-MAD proposed. Each semilocal functional has its own relaxations, and any other method is a single point on those of r²SCAN+rVV10. A film is a bulk cell, strained from its own composition's stress-free wurtzite phase. The nearest checks against measurements follow, for r²SCAN+rVV10. The polarisation, against the remanent one of AlScN, AlBN, AlYN, AlGdN, GaScN and ZnMgO films: 7% off on 15 values (mark 10%); the changes are 37% off; 6 of 6 go the right way. This met our marks."], "members": [{"member": "AlN", "r²SCAN+rVV10": 132.1, "r²SCAN": 132.3, "PBEsol": 129.6, "LDA": 130.4}, {"member": "GaN", "r²SCAN+rVV10": 134.6, "r²SCAN": 134.3, "PBEsol": 134.2, "LDA": 136.4}, {"member": "Al0.67Sc0.33N", "note": "No value, as the reversed state had 5 of its 24 columns turn back."}], "agreement": {"margin": 0.3, "all methods": {"on_each_member's_sign": {"agree": 2, "disagree": 0}, "on_each_pair's_order": {"agree": 1, "disagree": 0}}, "r²SCAN against r²SCAN+rVV10": {"on_each_member's_sign": {"agree": 2, "disagree": 0}, "on_each_pair's_order": {"agree": 1, "disagree": 0}, "mean_difference": -0.05, "mean_absolute_difference_as_percent_of_the_mean_size": 0.2, "mean_absolute_difference_in_changes_between_members_as_percent_of_their_mean_size": 20.0}, "PBEsol against r²SCAN+rVV10": {"on_each_member's_sign": {"agree": 2, "disagree": 0}, "on_each_pair's_order": {"agree": 1, "disagree": 0}, "mean_difference": -1.45, "mean_absolute_difference_as_percent_of_the_mean_size": 1.1, "mean_absolute_difference_in_changes_between_members_as_percent_of_their_mean_size": 84.0}, "LDA against r²SCAN+rVV10": {"on_each_member's_sign": {"agree": 2, "disagree": 0}, "on_each_pair's_order": {"agree": 1, "disagree": 0}, "mean_difference": 0.05, "mean_absolute_difference_as_percent_of_the_mean_size": 1.3, "mean_absolute_difference_in_changes_between_members_as_percent_of_their_mean_size": 140.0}}}]}